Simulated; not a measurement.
{"formula": "CoSe2", "space_group": "C2/m", "property": "band gap", "method": {"name": "HSE06, without phonons or spin–orbit coupling", "program": "dft", "known_error": "In our tests HSE06 left no gap in two magnets that are measured to have one of about 1 eV or more."}, "notes": ["The calculation keeps the crystal's symmetry, so it could miss a gap that needs orbitals or charges to order, or atoms to pair.", "The remaining notes are on the crystal's structure and ground state.", "Without a U, r²SCAN can turn an insulating sulfide or selenide with moments into a metal, as r²SCAN did GaV₄S₈ in our tests, though most such metals had no gap in HSE06 either.", "r²SCAN can give a metal moments that are too large, or that the real one lacks, and can choose the wrong order."], "caution": "Some of these results are doubtful; see the notes after them.", "structure": {"cell": {"a": 17.817, "b": 3.55, "c": 4.891, "beta": 90.36}, "sites": [["Co", "2a", 0, 0, 0], ["Co", "4i", 0.3414, 0, 0.4811], ["Se", "4i", 0.1207, 0, 0.7991], ["Se", "4i", 0.2153, 0, 0.2713], ["Se", "4i", 0.4569, 0, 0.7077]], "relaxed_in": "r²SCAN", "starting_structure": "a calculated one from the Open Quantum Materials Database"}, "values": {"band_gap_eV": 0.0, "sizes_of_the_largest_moments_within_atomic_spheres_μB": {"Co": 0.94, "Se": 0.15}}, "measured": ["Measured on CoSe2 (phase not stated): band gap 0 eV (a metal, no gap).", "Measured on CoSe2 (pyrite, Pa-3): band gap 0 eV (a metal, no gap)."], "ground_state": {"method": "r²SCAN", "program": "dft", "energy_above_hull_meV_per_atom": 20, "band_gap_eV": 0.0, "magnetic_order": "antiferromagnetic", "kind_of_order_is_decided_in_this_method": false}, "notes_on_the_results": {"notes": ["HSE06's run for the gap ends with other moments than the ground state's: the moment on one Co goes from 0.08 to 0.53 μB.", "The remaining notes are on the crystal's structure and ground state.", "The crystal lies 20 meV per atom above another structure of this formula, one from the Materials Project in space group Pnnm.", "The magnetic order is undecided, since the lowest states are too close to rank with confidence."]}, "run_times": {"this_property": ["HSE06 single point with band energies, 2 runs (18 atoms, 60 k-points, bands at 9 k-points, spin-polarised): 2.8 min each on 32 vCPUs (Intel Xeon).", "PBEsol+U single point, 6 runs (18 atoms, 12 k-points, spin-polarised): 13 to 22 s each on 4 vCPUs (Intel Xeon), summing to 1.7 min.", "PBEsol+U search for the lowest filling of the orbitals (18 atoms, 12 k-points, spin-polarised, light settings): 1.7 min on 4 vCPUs (Intel Xeon).", "Together these used 3.2 vCPU-hours."]}}